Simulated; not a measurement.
{"formula": "BaZnB2O5", "space_group": "C2", "property": "phonon spectrum", "method": {"name": "harmonic phonons by finite displacements in r²SCAN", "program": "The DFT code for the forces and phonopy 4.13 for the dynamical matrices, with our own scripts for the force constants, their interpolation and the sums", "known_error": "In our tests of r²SCAN on insulators without moments, the highest optical frequency at Γ, without any longitudinal shift, was typically 1.3% from the measured one (91 crystals) and the entropy at 298 K 1.2% (62), with nine in ten within about 6 and 4%, but one soft polar mode was 30% too low. Those tests had phonopy's usual interpolation, and not this one, which hasn't been tested against measurement. It's least sure for the softest sound waves, which it can make too stiff or too soft, and so for the displacements, above all in layers, chains or molecules."}, "notes": ["The force constants are from frozen waves at 9 distinct wavevectors, on a superlattice that is at least 11 Å across. One further wave was calculated apart, and the interpolation doesn't use it.", "The LO–TO splitting is from Born charges and ε∞ found by perturbation theory with r²SCAN.", "The optical frequencies at Γ are without the shift of the longitudinal modes.", "The sums over the modes are given whether or not the crystal survives to each temperature, and leave out anharmonicity and thermal expansion.", "An instability between the calculated wavevectors could be missed, as could a weak one to a uniform strain.", "The Debye temperature is that of a Debye spectrum with the same mean frequency, and can lie far from the usual one, which rests on the sound waves.", "Wavevectors q are in the reciprocal axes of the conventional cell. After ≡ comes the shortest equivalent one.", "The remaining notes are on the crystal's structure and ground state.", "The gap in r²SCAN is typically 20 to 30% too narrow, by our tests."], "values": {"has_imaginary_modes": false, "highest_frequency_cm-1": 1475, "optical_frequencies_at_gamma_cm-1": [102, 102, 129, 150, 159, 167, 198, 232, 254, 327, 396, 425, 457, 481, 633, 673, 728, 737, 836, 994, 1147, 1277, 1329, 1349], "highest_longitudinal_frequency_at_gamma_cm-1": 1472, "frequencies_at_zone_boundary_cm-1": {"q = (1/2, 1/2, 1/2)": [28, 70, 88, 104, 122, 139, 158, 173, 186, 198, 237, 272, 311, 387, 413, 465, 482, 646, 672, 724, 755, 832, 996, 1171, 1280, 1332, 1371], "q = (1, 0, 0) ≡ (0, 1, 0)": [43, 73, 95, 96, 125, 151, 156, 158, 187, 197, 255, 286, 334, 360, 412, 462, 489, 647, 668, 728, 738, 840, 995, 1164, 1275, 1304, 1475], "q = (1/2, 1/2, 0)": [62, 70, 88, 99, 116, 135, 151, 170, 176, 194, 248, 276, 325, 388, 424, 465, 481, 656, 670, 731, 736, 832, 996, 1193, 1276, 1350, 1394], "q = (1, 0, 1/2) ≡ (0, 1, 1/2)": [63, 84, 89, 117, 136, 139, 162, 177, 184, 212, 239, 298, 329, 349, 393, 470, 479, 652, 668, 726, 754, 832, 996, 1161, 1278, 1323, 1395], "q = (0, 0, 1/2)": [64, 71, 85, 92, 102, 134, 146, 158, 167, 232, 236, 256, 322, 394, 419, 465, 479, 636, 672, 727, 759, 837, 996, 1161, 1282, 1338, 1342]}, "dispersion_cm-1": {"(ζ, 0, 0)": {"ζ = 0": [0, 0, 0, 102, 103, 131, 151, 167, 175, 232, 232, 254, 327, 396, 447, 460, 481, 649, 673, 734, 737, 836, 994, 1238, 1277, 1341, 1349], "ζ = 1/2*": [60, 69, 85, 105, 120, 129, 149, 160, 175, 209, 248, 271, 322, 384, 429, 464, 485, 655, 667, 731, 737, 832, 996, 1210, 1278, 1328, 1396], "ζ = 1": [43, 73, 95, 96, 125, 151, 156, 158, 187, 197, 255, 286, 334, 360, 412, 462, 489, 647, 668, 728, 738, 840, 995, 1164, 1275, 1304, 1475]}, "(0, ζ, 0)": {"ζ = 0": [0, 0, 0, 102, 115, 129, 150, 159, 170, 198, 254, 274, 334, 420, 425, 457, 489, 633, 673, 727, 737, 838, 994, 1147, 1280, 1329, 1472], "ζ = 1/2*": [29, 49, 90, 101, 132, 136, 145, 160, 174, 188, 267, 268, 333, 399, 417, 456, 488, 640, 671, 728, 737, 840, 994, 1155, 1277, 1317, 1473], "ζ = 1": [43, 73, 95, 96, 125, 151, 156, 158, 187, 197, 255, 286, 334, 360, 412, 462, 489, 647, 668, 728, 738, 840, 995, 1164, 1275, 1304, 1475]}, "(0, 0, ζ)": {"ζ = 0": [0, 0, 0, 102, 103, 139, 158, 167, 171, 223, 232, 279, 327, 396, 425, 460, 481, 638, 673, 737, 749, 836, 994, 1165, 1277, 1340, 1349], "ζ = 1/4": [37, 49, 67, 95, 112, 130, 157, 162, 169, 225, 234, 267, 325, 396, 422, 462, 480, 637, 673, 731, 755, 837, 995, 1163, 1280, 1339, 1345], "ζ = 1/2": [64, 71, 85, 92, 102, 134, 146, 158, 167, 232, 236, 256, 322, 394, 419, 465, 479, 636, 672, 727, 759, 837, 996, 1161, 1282, 1338, 1342]}}, "density_of_states": {"bin_width_cm-1": 100, "percent_of_modes": [12, 23, 10, 7, 11, 0, 7, 7, 4, 4, 0, 3, 4, 6, 1]}, "mean_frequency_cm-1": 506, "mean_frequency_by_element_cm-1": {"Ba": 98, "Zn": 186, "B": 899, "O": 494}, "debye_temperature_of_the_mean_frequency_K": 970, "widest_gap_cm-1": 154, "branch_groups": [{"branches": 12, "range_cm-1": [0, 297], "kinetic_energy_percent": {"O": 48, "Ba": 25, "Zn": 21}}, {"branches": 1, "range_cm-1": [309, 334], "kinetic_energy_percent": {"O": 84, "Zn": 13}}, {"branches": 2, "range_cm-1": [349, 447], "kinetic_energy_percent": {"O": 80, "Zn": 14}}, {"branches": 1, "range_cm-1": [455, 470], "kinetic_energy_percent": {"O": 79, "B": 18}}, {"branches": 1, "range_cm-1": [477, 491], "kinetic_energy_percent": {"O": 78, "B": 16}}, {"branches": 1, "range_cm-1": [633, 656], "kinetic_energy_percent": {"O": 84, "B": 15}}, {"branches": 1, "range_cm-1": [665, 673], "kinetic_energy_percent": {"O": 91}}, {"branches": 2, "range_cm-1": [724, 760], "kinetic_energy_percent": {"B": 75, "O": 25}}, {"branches": 1, "range_cm-1": [831, 840], "kinetic_energy_percent": {"O": 85, "B": 14}}, {"branches": 1, "range_cm-1": [994, 997], "kinetic_energy_percent": {"O": 99}}, {"branches": 1, "range_cm-1": [1147, 1251], "kinetic_energy_percent": {"B": 62, "O": 38}}, {"branches": 1, "range_cm-1": [1270, 1291], "kinetic_energy_percent": {"B": 71, "O": 28}}, {"branches": 2, "range_cm-1": [1304, 1475], "kinetic_energy_percent": {"B": 74, "O": 26}}], "zero_point_energy_meV_per_atom": 94.0, "vibrational_free_energy_meV_per_atom": {"50 K": 94, "100 K": 92, "200 K": 81, "298 K": 64, "600 K": -18, "1000 K": -178}, "vibrational_entropy_J_per_K_mol_atoms": {"50 K": 2.1, "100 K": 6.2, "200 K": 13.5, "298 K": 19.3, "600 K": 32.4, "1000 K": 43.9}, "isochoric_heat_capacity_J_per_K_mol_atoms": {"50 K": 3.9, "100 K": 8.1, "200 K": 13.1, "298 K": 16.2, "600 K": 21.1, "1000 K": 23.3}, "isochoric_specific_heat_at_298_K_J_per_g_K": 0.479, "mean_on_site_force_constant_N_per_m": {"Ba": 97, "Zn": 196, "B": 627, "O": 343}, "rms_displacement_along_one_axis_at_298_K_Å": {"Ba": 0.1, "Zn": 0.111, "B": 0.096, "O": 0.114}, "rms_displacement_along_one_axis_at_0_K_Å": {"Ba": 0.039, "Zn": 0.047, "B": 0.055, "O": 0.062}, "rms_displacement_by_axis_at_298_K_Å": {"Ba": {"a": 0.1, "b": 0.103, "c": 0.098}, "Zn": {"a": 0.089, "b": 0.082, "c": 0.149}, "B": {"a": 0.088, "b": 0.084, "c": 0.113}, "O": {"a": 0.101, "b": 0.091, "c": 0.139}}}, "structure": {"cell": {"a": 6.281, "b": 9.171, "c": 4.164, "beta": 99}, "sites": [["Ba", "2a", 0, 0, 0], ["Zn", "2b", 0, 0.4027, 0.5], ["B", "4c", 0.1725, 0.6915, 0.3748], ["O", "2b", 0, 0.7593, 0.5], ["O", "4c", 0.1999, 0.2776, 0.7821], ["O", "4c", 0.2122, 0.5465, 0.4103]], "relaxed_in": "r²SCAN", "starting_structure": "a calculated one, made by putting other elements into a structure from the Materials Project or the Crystallography Open Database and relaxing it with the learned potential PET-OMat"}, "ground_state": {"method": "r²SCAN", "program": "dft", "energy_above_hull_meV_per_atom": 9, "magnetic_order": "none"}, "notes_on_the_results": {"notes": ["For the interpolation, each force constant, apart from the dipoles' part, which is summed by Ewald's method, is shared among its pair's periodic images, with weights that fall as the seventh power of their distance, and the shares are then adjusted to meet Born and Huang's conditions of rotational invariance and zero stress. That leaves the modes at the superlattice's own wavevectors as they were calculated.", "Calculated apart, the lowest mode is 21 cm⁻¹ at q = (0, 1/3, 0), where the interpolation gives 20.", "The zone's boundary is listed only where a wave doubles the cell. The softest mode there has 38% of its kinetic energy on Zn, 38% on Ba and 20% on O. Zn moves furthest.", "The dispersion's lines are in the reciprocal axes of the conventional cell, and run from Γ up to the wave that doubles the primitive cell. A point with * is interpolated, which is least sure for the lowest branches, and can make a real mode imaginary, or an imaginary one real. At ζ = 0 the longitudinal modes have their shift for that direction."]}, "run_times": {"this_property": ["r²SCAN single point, 129 runs: from 10 s (9 atoms, 128 k-points) to 38 s (18 atoms, 64 k-points) on 4 vCPUs, summing to 40 min.", "r²SCAN single point, 70 runs: from 9 s to 21 s (both of those: 36 atoms, 32 k-points) on 16 vCPUs (AMD EPYC), summing to 17 min.", "r²SCAN DFPT permittivity and Born charges with their ground state (9 atoms, 80 k-points, further k-points of its own for the field's response): 18 s on 4 vCPUs (Intel Xeon 6975P-C).", "phonopy, phonon spectrum and thermal properties from given force constants (9 atoms): 3 s on 4 vCPUs (AMD EPYC).", "phonopy, phonon spectrum and thermal properties from given force constants (9 atoms): 18 s on 1 vCPU (Intel Xeon).", "phonopy, phonon density of states from given force constants (9 atoms): 7 s on 1 vCPU (Intel Xeon).", "phonopy, phonon dispersion from given force constants (9 atoms): 1 s on 1 vCPU (Intel Xeon).", "Together these used 7.3 vCPU-hours."]}}